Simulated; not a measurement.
{"formula": "K2MgMnF6", "space_group": "P4/mmm", "property": "magnetic ground state among collinear orders", "method": {"name": "r²SCAN+U (U = 1.7 eV on Mn)", "program": "dft", "known_error": "On oxides and halides with a U in our tests, it told rightly whether a magnet has a net moment or is an antiferromagnet in 158 of 184, missed measured ordered moments by 0.3 μB on average, and gave an order to 10 of 11 that really have none. Its competing phases and elements may have used any of our builds. Put on one zero, their energies agreed within 0.13 meV per atom in nine of ten, but about one magnetic run in fifty ended in another state."}, "notes": ["The moments are spins alone, and a site's is that within a sphere whose radius is about 0.4 of its atom's shortest bond.", "In our tests on five chlorides and bromides, the gap in r²SCAN with a U was up to 1.5 eV too narrow. We have tested no fluoride, whose gap may be several eV too narrow."], "caution": "Some of these results are doubtful; see the notes after them.", "values": {"magnetic_order": "antiferromagnetic", "kind_of_order_is_decided_in_this_method": true, "net_moment_μB_per_formula_unit": 0.0, "site_moments_μB": {"Mn": [4.19, -4.19]}, "list_of_orders": [{"order": "the ground state's order (spins opposed in all of the Mn–Mn pairs at 4.10 Å and all at 5.78 Å)", "energy_meV_per_magnetic_atom": -13.3}, {"order": "spins opposed in all of the Mn–Mn pairs at 4.10 Å and half at 5.78 Å", "energy_meV_per_magnetic_atom": -13.1}, {"order": "spins opposed in all of the Mn–Mn pairs at 4.10 Å and none at 5.78 Å", "energy_meV_per_magnetic_atom": -13.0}, {"order": "spins opposed in none of the Mn–Mn pairs at 4.10 Å and all at 5.78 Å", "energy_meV_per_magnetic_atom": -0.3}, {"order": "parallel spins", "energy_meV_per_magnetic_atom": 0}]}, "structure": {"cell": {"a": 5.776, "c": 4.099}, "sites": [["K", "2e", 0, 0.5, 0.5], ["Mg", "1a", 0, 0, 0], ["Mn", "1c", 0.5, 0.5, 0], ["F", "1b", 0, 0, 0.5], ["F", "1d", 0.5, 0.5, 0.5], ["F", "4j", 0.2414, 0.2414, 0]], "relaxed_in": "r²SCAN+U (U = 1.7 eV on Mn)", "starting_structure": "a calculated one, made by putting other elements into a structure from the Materials Project or the Crystallography Open Database and relaxing it with the learned potential PET-OMat"}, "ground_state": {"method": "r²SCAN+U", "program": "dft", "energy_above_hull_meV_per_atom": 6}, "notes_on_the_results": {"notes": ["By their coarse meshes of k-points, the list's energies can be several meV off.", "Spins are opposed in all of the Mn–Mn pairs at 4.10 Å and in all at 5.78 Å. The spins form alternating (111) layers, 2.9 Å apart. The pairs that F bridges at over 140° are Mn–F–Mn at 4.10 Å (180°), all opposed.", "This is the lowest state found from six collinear starts. The list's distances and energies, per Mn, are from rougher runs with fewer k-points, on the structure relaxed from parallel spins. With the full k-points, and relaxed only where that promised a gain, this state lies 13.2 meV per Mn below parallel spins. Relaxing this order promised next to no gain, so its structure is the one to which the parallel start relaxed. The list leaves out further states, from −0.2 up."]}}